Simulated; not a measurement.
{"formula": "RbLiSbCl6", "space_group": "P312", "property": "altermagnetism and spin splitting", "method": {"name": "r²SCAN+rVV10", "program": "dft", "known_error": "Its classing of a given order agreed with a second analysis for all 137 antiferromagnets in our tests, so it is as sure as the calculated order and structure."}, "notes": ["These values belong to the calculated collinear order, which may well not be the real one, and another order would have others.", "In the calculated order, spins are parallel out to 4.17 Å, and opposed in all of the Cl–Cl pairs at 4.67 Å and in none of the Cl–Sb pairs at 4.72 Å. The real crystal's pattern can be another.", "The values leave out spin–orbit coupling.", "The remaining notes are on the crystal's structure and ground state.", "r²SCAN+rVV10 can choose the wrong magnetic order, or give one to a crystal that really has none."], "caution": "The crystal's structure or ground state is in some doubt; see the notes after the results.", "structure": {"cell": {"a": 6.543, "c": 7.237}, "sites": [["Rb", "1a", 0, 0, 0], ["Li", "1d", "1/3", "2/3", 0.5], ["Sb", "1f", "2/3", "1/3", 0.5], ["Cl", "6l", 0.369, 0.0027, 0.7007]], "relaxed_in": "r²SCAN+rVV10", "starting_structure": "a calculated one from the Alexandria database"}, "values": {"is_altermagnet": false, "largest_spin_moment_within_a_sphere_μB": 0.19}, "ground_state": {"method": "r²SCAN+rVV10", "program": "dft", "energy_above_hull_meV_per_atom": 79, "magnetic_order": "antiferromagnetic", "kind_of_order_is_decided_in_this_method": false}, "notes_on_the_results": {"notes": ["It isn't an altermagnet, since a translation takes one spin's atoms to the other's, which makes the two spins' bands the same at every k-point. None of the orders that were searched is one.", "The remaining notes are on the crystal's structure and ground state.", "The magnetic order is undecided, since the lowest states are too close to rank with confidence.", "The gap depends on the order: in r²SCAN+rVV10 and on the same k-points, another state, with a net moment of 1.0 μB per formula unit, has a gap that is 0.13 eV narrower.", "In r²SCAN+rVV10, a gap as narrow as this crystal's is often half the real one, or less.", "By the formula's charges, its Sb has a partly filled s shell, so in the real crystal those ions may split into two valences, and have no moments. In our tests the lowest forms of BaBiO₃, SrBiO₃ and BiO₂ had two Bi sites and no moments."]}}